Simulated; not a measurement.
{"formula": "Ti3GaCN", "space_group": "P-3m1", "property": "relaxed structure and formation energy", "method": {"name": "r²SCAN", "program": "dft", "known_error": "On alloys and other crystals with few anions or none in our tests, it missed measured formation enthalpies by 0.05 eV per atom and volumes by 1.5% on average. Its competing phases and elements may have used any of our builds. Put on one zero, their energies agreed within 0.13 meV per atom in nine of ten, but about one magnetic run in fifty ended in another state."}, "notes": ["A learned potential took the relaxation's first steps, and DFT finished it. No distortion of lower symmetry was looked for, except any that an order of spins or orbitals brings, so the crystal may be unstable against one.", "The hull is built from a list of measured and predicted phases of these elements, in the same method. Most of those were relaxed by a learned potential and then loosely by DFT, which in a few left the potential's cell as it was.", "In our tests the cohesive energies of 22 transition metals missed by 0.4 eV per atom on average, and a compound carries its elements' errors in proportion.", "The states at the Fermi level are averaged over about 0.1 eV.", "A label such as Ti1 counts that element's sites, in the structure's order.", "Our list of phases has no other structure of this formula, so none was compared."], "structure": {"cell": {"a": 3.05, "c": 18.082}, "sites": [["Ti", "1a", 0, 0, 0], ["Ti", "1b", 0, 0, 0.5], ["Ti", "2d", "1/3", "2/3", 0.1279], ["Ti", "2d", "1/3", "2/3", 0.3687], ["Ga", "2c", 0, 0, 0.2473], ["C", "2d", "1/3", "2/3", 0.5716], ["N", "2d", "1/3", "2/3", 0.9313]], "relaxed_in": "r²SCAN", "before_relaxation": {"source": "a calculated one from the Open Quantum Materials Database", "space_group": "P-3m1", "cell": {"a": 3.059, "c": 18.141}, "sites": [["Ti", "1a", 0, 0, 0], ["Ti", "1b", 0, 0, 0.5], ["Ti", "2d", "1/3", "2/3", 0.1281], ["Ti", "2d", "1/3", "2/3", 0.369], ["Ga", "2c", 0, 0, 0.2479], ["C", "2d", "1/3", "2/3", 0.5711], ["N", "2d", "1/3", "2/3", 0.9311]]}}, "values": {"formation_energy_eV_per_atom": -1.22, "energy_above_hull_meV_per_atom": 14, "cohesive_energy_eV_per_atom": 6.1, "band_gap_eV": 0.0, "states_at_fermi_level_per_eV_per_atom": 0.43, "unenhanced_sommerfeld_coefficient_mJ_per_K2_per_mol_of_atoms": 1.01, "density_g_per_cm3": 5.46, "volume_Å3_per_atom": 12.14, "magnetic_order": "none", "dimensions_of_bonding": 3, "is_polar": false, "nearest_neighbours_Å": {"Ti–C": 2.06, "Ti–N": 2.06, "Ti–Ga": 2.79}, "neighbours": {"Ti1": "6 N at 2.16 Å and 12 Ti (6 at 2.91 and 6 at 3.05 Å) [TiN₆ octahedron]", "Ti2": "6 C at 2.19 Å and 12 Ti (6 at 2.96 and 6 at 3.05 Å) [TiC₆ octahedron]", "Ti3": "3 N at 2.06 Å, 3 Ga at 2.79 Å and 9 Ti (3 at 2.91 and 6 at 3.05 Å)", "Ti4": "3 C at 2.06 Å, 3 Ga at 2.81 Å and 9 Ti (3 at 2.96 and 6 at 3.05 Å)", "Ga": "6 Ti (3 at 2.79 and 3 at 2.81 Å) and 6 Ga at 3.05 Å [anticuboctahedron]", "C": "6 Ti (3 at 2.06 and 3 at 2.19 Å) [CTi₆ octahedron, angles 88 to 95°]", "N": "6 Ti (3 at 2.06 and 3 at 2.16 Å) [NTi₆ octahedron, angles 87 to 95°]"}, "lowest_mixture_of_other_formulas": [{"formula": "Ti3GaC2", "space_group": "P6_3/mmc", "share_of_atoms": 0.5, "formation_energy_eV_per_atom": -0.925, "structure_is_by_analogy": true}, {"formula": "GaTi4N3", "space_group": "P6_3/mmc", "share_of_atoms": 0.333, "formation_energy_eV_per_atom": -1.653, "structure_is_by_analogy": true}, {"formula": "Ti2GaN", "space_group": "P6_3/mmc", "share_of_atoms": 0.167, "formation_energy_eV_per_atom": -1.325, "structure_is_from": "the Materials Project"}], "energy_above_that_mixture_meV_per_atom": 14}, "notes_on_the_results": {"notes": ["Through its 0 to 6 C and 0 to 6 N, each Ti shares edges with 3 to 12 Ti, and corners with 6 to 9 Ti (Ti–N/C–Ti 95 to 176°). That count leaves out Ga.", "The formation energy is relative to ω-Ti (lower in r²SCAN than its usual form), α-Ga, graphite and N₂ molecules.", "No lower state came from starting with parallel or opposed spins. The first, coarse run had moments, which died in the relaxation."]}, "run_times": {"relaxation_and_ground_state": ["The learned potential PET-MAD, first guess at the structure, which DFT may not use (12 atoms): 12 s on 4 vCPUs (AMD EPYC).", "r²SCAN single point, 7 runs (12 atoms): from 9 s (288 k-points, light settings) to 25 s (288 k-points, spin-polarised, light settings) on 4 vCPUs (AMD EPYC), summing to 1.9 min.", "r²SCAN single point, 3 runs (24 atoms, 144 k-points, spin-polarised, light settings): 11 to 22 s each on 16 vCPUs (AMD EPYC), summing to 52 s.", "r²SCAN relaxation, 2 runs (12 atoms, 288 k-points, spin-polarised, 6 steps): 14 to 15 s each on 16 vCPUs (AMD EPYC).", "r²SCAN single point with band energies (12 atoms, 441 k-points, bands at 192 k-points): 9 s on 16 vCPUs (AMD EPYC).", "Together these used 33 vCPU-minutes."]}}